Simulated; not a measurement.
{"formula": "Tl2Np2HfS6", "space_group": "C2/m", "property": "Bader charges", "method": {"name": "r²SCAN+rVV10, with Bader's analysis of the density", "program": "our DFT code", "known_error": "In our tests on over 100 crystals, our DFT code's and VASP's mean charges of an element differed by 0.01 e in the median, and by about 0.3 e at most, in perchlorates, where our DFT code's match a calculation with all the electrons."}, "notes": ["A Bader charge is not an oxidation state: in a salt it's usually smaller, and in an alloy it also counts how the atoms share the space.", "Our own script averages the atoms' charges, and gives any maximum of the density on a bond between two like atoms of a non-metal or metalloid to those atoms.", "The values leave out spin–orbit coupling.", "The remaining notes are on the crystal's structure and ground state.", "A partly filled 5f shell has several states in r²SCAN, and a calculation can end in one that is up to 0.1 eV per atom above the lowest, with another gap and another ranking of the magnetic orders.", "The ground state's moments on neptunium are the spins alone, without the orbital moments that spin–orbit coupling brings. The real moments on neptunium, and their order, may be quite different, or they may vanish.", "r²SCAN puts the filled 5f levels of neptunium too high and the empty ones too low, so the real gap may be much wider than r²SCAN's.", "With spin–orbit coupling a gap in r²SCAN+rVV10 is usually too narrow, so it needn't be nearer the real one than the gap without.", "r²SCAN+rVV10 can choose the wrong magnetic order, or give one to a crystal that really has none."], "values": {"mean_charges_e": {"Tl": 0.63, "Np": 1.88, "Hf": 2.22, "S": -1.21}, "mean_basin_volumes_Å3": {"Tl": 31.3, "Np": 20.7, "Hf": 12.6, "S": 29.7}}, "structure": {"cell": {"a": 6.901, "b": 11.837, "c": 7.758, "beta": 107.58}, "sites": [["Tl", "4g", 0, 0.1713, 0], ["Np", "4h", 0, 0.3339, 0.5], ["Hf", "2c", 0, 0, 0.5], ["S", "4i", 0.2377, 0, 0.3008], ["S", "8j", 0.2219, 0.1545, 0.6957]], "relaxed_in": "r²SCAN+rVV10", "starting_structure": "a calculated one from the Alexandria database"}, "ground_state": {"method": "r²SCAN+rVV10", "program": "our DFT code", "energy_above_hull_meV_per_atom": 51, "magnetic_order": "antiferromagnetic"}, "notes_on_the_results": {"notes": ["The basins leave out 2% of the cell, where the density is under 0.001 electrons per bohr³."]}, "run_times": {"this_property": ["Our DFT code, r²SCAN+rVV10 single point with Bader charges, with its SCF unconverged (22 atoms, 90 k-points, spin-polarised): 14 min on 16 vCPUs (Intel Xeon).", "Our DFT code, r²SCAN+rVV10 single point with Bader charges (22 atoms, 90 k-points, spin-polarised): 13 min on 32 vCPUs (Intel Xeon).", "Together these used 11 vCPU-hours."]}}